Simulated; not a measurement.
{"film": "Ir", "face": "Ir(111)", "precursor": "Ir(C2H4)2(acac)", "co_reactants": ["CH3CH2OH"], "abbreviations": {"Hacac": "acetylacetone (enol), C5H8O2", "acac": "acetylacetonate, C5H7O2"}, "about": "A calculated cycle of thermal atomic layer deposition (ALD), in growth on one face of the film itself, so it says nothing of nucleation on another material. Its values are calculated, and use a measurement only where they say so. The precursor and the process may never have been tried, and volatility wasn't calculated. * marks an adsorbed species, (g) a gas and (s) a solid. Formulas show which atoms are joined, and no multiple bonds.", "caveat": "In rev-vdW-DF2's tests of this slab with Cl, CO and an adatom, a finer k-mesh than the energies' moved an energy of adsorption by up to 0.02 eV (1.0%), a wider cell (where the site was the same) by 0.05 eV (2.3%), and more held layers by 0.06 eV (2.9%), where the percentages are of those energies' mean size.", "series": ["Thermal ALD on Ir(111) with CH3CH2OH, in which the metal's precursor changes", "Thermal ALD on Ir(111) from Ir(C2H4)2(acac), in which the co-reactant changes", "Thermal ALD from Ir(C2H4)2(acac) and CH3CH2OH, in which the film or its face changes"], "conditions": "Ir(C2H4)2(acac) at 10 Pa for 2 s, then CH3CH2OH at 100 Pa for 10 s, each followed by 5 s in vacuum.", "method": {"slab": "The slab was cut from the crystal at rev-vdW-DF2's lattice (a = 3.859 Å), and is 11.1 Å thick, with its lowest 67% of atoms held.", "dft": "Plane-wave PAW DFT in our DFT code. Each adsorbed fragment and each step was calculated alone on a slab about 11 to 14 Å wide. Learned potentials proposed poses and paths, and rev-vdW-DF2 gave the structures and the adsorbates' harmonic vibrations. r²SCAN+rVV10, optB88-vdW and RPBE are single points on those. optB88-vdW is close kin to rev-vdW-DF2, so their agreement shows little. RPBE has no dispersion, and can leave a molecule unbound on those structures, which acts as a false barrier to its landing, so its kinetics means little for bulky precursors.", "network": "The steps were listed by rule: the loss of each ligand, the scissions of small fragments, chosen transfers of H and of ligands, and the ways to volatile products. A step outside that list may be faster. A metal complex or silane that any of our cycles doses is taken only in the pose in which it lands, even where a step makes it on the face. Some have a form that is lower by 0.2 to about 2 eV, so such a step can be far too slow. A larger ligand breaks down only by the one or two routes that a rough search with the learned potential PET-MAD found easiest, and takes H in one order. That choice matters: for one Ru precursor, adding other cycles' carbon fragments cut the growth 7 to 600 times, and the precursor's own deposition thousands of times.", "rates": "Harmonic transition-state theory, on the adsorbates' own modes less a saddle's lowest, with those under 50 cm⁻¹ raised to that, and ideal gases with their full entropy. There's no tunnelling, and equivalent paths count once. Diffusion and a molecule's landing in its adsorbed state are assumed to have no barrier. An atom joins or leaves a solid, with no barrier, as a bare adatom. On a flat face a lone one usually lies well above the solid, so the last ligand may leave more easily at a real step or island. A metal atom can also do so with one of the face's O, as at a kink, and in a further run with one halogen. Either can give etching, which may or may not be real. Where DFT's layers of a compound film's own elements, or of Al or Zn, gather into islands, atoms also pass straight between those and the solids, which can speed etching as well as growth, though a step's values are a lone adatom's. Other atoms first have to leave theirs.", "simulation": "Our own mean-field rate equations, with 15 sites a nm² and nothing fitted to measurements, ran from the clean face for up to 100 cycles. Residues can go on building up for thousands, so even a growth that isn't marked as still changing may later fall, or stop. By-products never return, one with a metal, Si or B but no C or H leaves no faster than its vapour pressure in that functional allows (where it isn't also a reactant, and the calculated solids and 100 Pa of O2 can make it up; RPBE's is often many powers of ten above the others', and can give false etching), and the face keeps its structure. In a cycle, residues stay on top and block the face, and a solid that their chemical potentials favour is only noted. The precursor was also run by itself, on the steps that all its cycles on this face share, and once more with its metal's carbides, nitrides, oxides and phosphides free to grow and one atomic layer of the film within reach. Any carbon of its own can also become graphite, with no barrier, in a third such run, and in no other. In those three its own O, and its N except on a nitride, are crowded as its other fragments are. No other solid has a surface of its own, so the model can miss the growth of an oxide that ends a real window. The cycles ended sooner only where they repeated exactly, or were very slow to integrate. Any others are marked as still changing if their deposit varied by over 5% plus 0.005 atoms a nm² in the last 30, unless they swing. A swing's mean can depend on the time steps. Bare foreign adatoms that are under 1e-20 a site name no solid, unless the face also holds islands of them, or bare carbon chains.", "crowding": "A fragment's binding weakens as in DFT's layers of it, or of one with the same two or more atoms other than H, and steeply beyond the densest, which a small cell can make too sharp for a large ligand. Any other, and NH3, is raised by the layer's spreading pressure times its van der Waals footprint, and if it's volatile by at most its binding. Any attraction in DFT's layers is left out, unless single atoms gather into islands. A gas with a calculated vapour pressure counts as volatile above 1e-4 Pa, a sharp switch that can itself start or stop the growth. Only this cycle's own layers lend their curves, so another cycle on this face may crowd the same fragment differently. A molecule that may lie on top of the layer takes almost no room, so one that evaporates slowly can pile up past a layer. A metal complex's saddle is raised as its reactants are, and any other by the mean of its two sides. There are no hydrogen bonds between unlike species, so NH3 and H2O are hindered too much. In 5678 of our rev-vdW-DF2 calculations of a fragment or a saddle in a layer of another, made after this rule was chosen, the mean rise was 0.52 eV, and 0.80 eV by this rule, whose mean error was 0.50 eV (77% of the rises' mean size). 40% of those layers were of O, CO, Cl or F, and 75% on pure metals. A full layer can jam, since a step's products need their whole size in it, which can give a false lack of growth. Growth can be very sensitive to those sizes: making one residue 7% smaller cut one cycle's a hundredfold, and giving fragments that differ only in H their own sizes, in place of one, moved some onsets by over 200 K, in several functionals alike. The model also assumes that H crowds only H, that bare metal atoms crowd only each other, that a co-reactant's own O, N, halogen, Si, B, Al or Zn species crowd only each other (but for O beside a halide or oxide precursor), and that all the rest crowd each other. In DFT's layers those groups do crowd each other. The assumption stands in for a real layer's defects and for reactions on top of it, so the groups' amounts can add up to more than a real face holds. One further run has a single group. Where a layer was calculated in two cells, and its lone fragment binds more strongly in the wider one than in the narrower, that gain is left out, as is any smaller repulsion."}, "checks_against_measurements": ["This model missed our pass mark against published processes (70% of each outcome right, and temperatures within 50 K, better than guessing their median and 75% in order). So did an earlier version, whose cases guided its changes. It ran at its own doses, on flat faces, and is fitted to no case, but wasn't built blind to any. Growth counted, self-limited or not, at any temperature that the paper tried, unless one foreign solid stayed favoured. The figures are rev-vdW-DF2's. Its new cases are too few for a pass. Of 6 processes that grew the metal, it grew it in 3, but all of those are just old cases with one more dose. In 6 that grew an oxide or a nitride, it grew no metal, but nothing else either. For 7 precursors, its temperatures of decomposition were a mean 219 K from the published ones (42% of the absolute temperature; +162 K with its sign), or 120 K (23%; +40 K) if their carbon can become graphite, against 85 K for guessing their median. Many of the published ones are only upper bounds, and one is disputed. On the old cases, which are no test of the changes, it grew the metal in 19 of the 24 that did (RPBE in 4, and rev-vdW-DF2 in 2 if every adsorbate crowds every other), and wrongly in 3 of the 11 that didn't. It was off by 78 K (16%; +58 K) in 18 lowest reported temperatures of growth, against 47 K for guessing, and by 267 K (50%; +255 K) in 8 of decomposition, or 126 K (24%; +37 K) with graphite, against 86 K. Temperatures outside 50 to 650 °C count as those ends, and without graphite 9 of the 15 precursors didn't decompose below 650 °C. Most of the processes that grew the metal burn the ligands of Ru, Rh or Ir, and none confirms the model's growth from a chloride, or of a silicide or an aluminide.", "Against the tabulated enthalpies of 26 whole reactions of 12 precursors (halides, carbonyls and RuO₄), for each molecule of precursor, the mean absolute error was 1.57 eV (47% of the mean size) in rev-vdW-DF2, 1.59 (47%) in r²SCAN+rVV10, 1.94 (57%) in optB88-vdW and 1.76 (52%) in RPBE. Every one was too far uphill in every method, so the methods' spread doesn't show this error. VASP repeated three of them in all but RPBE, and was a further 0.05 to 0.36 eV uphill (2% to 13% of the error). In rev-vdW-DF2, 93 differences between them of over 0.3 eV (5.1 on average) were 15% off, and 95% had the right sign. So rev-vdW-DF2 missed our pass mark (0.5 eV and 15%). For 3 that burn two precursors' ligands, the mean absolute error was 5.53 eV (8.9% of the mean size) in rev-vdW-DF2, 4.46 (7.1%) in r²SCAN+rVV10, 5.67 (9.1%) in optB88-vdW and 4.88 (7.8%) in RPBE. So rev-vdW-DF2 missed our pass mark (the same).", "Against 15 barriers of small molecules on Ru, Rh, Ir and NiAl, derived from measurements (three are those of functionals that match molecular beams, one of them RPBE), the mean absolute error was 0.41 eV (46% of the mean size) in rev-vdW-DF2, 0.50 (55%) in r²SCAN+rVV10, 0.35 (39%) in optB88-vdW and 0.16 (18%) in RPBE. On average rev-vdW-DF2 put the 7 from the gas 0.56 eV (77%) too low, the 5 splittings on the surface 0.29 eV (31%) too low and the 3 recombinations 0.28 eV (22%) too high. In rev-vdW-DF2, 29 differences between them of over 0.2 eV (0.87 on average) were 58% off, and 86% had the right sign. So rev-vdW-DF2 missed our pass mark (0.2 eV and 25%, with differences under 50% off and 85% right in sign). RPBE met it. Trends between faces are barely tested. No measured case had a halogen, a precursor or a large ligand, or was on Mo or a silicide.", "Against 9 binding energies of H, O and small molecules on Ru, Rh and Ir, derived from measurements, the mean absolute error was 0.33 eV (29% of the mean size) in rev-vdW-DF2, 0.49 (43%) in r²SCAN+rVV10, 0.33 (29%) in optB88-vdW and 0.29 (25%) in RPBE. In rev-vdW-DF2, all of them were too strong. RPBE's error is mostly that of NH₃ and two alkanes, which it binds too weakly or not at all. In rev-vdW-DF2, 7 differences between them of over 0.2 eV (0.61 on average) were 25% off, and 100% had the right sign. So rev-vdW-DF2 missed our pass mark (0.2 eV and 25%, with differences under 50% off and 85% right in sign). Trends between faces are barely tested. No measured case had a halogen, a precursor or a large ligand, or was on Mo or a compound."], "this_network": {"fragments": 61, "steps": {"with a saddle": 89, "with no saddle on their lowest proposed path": 2, "with an estimated top": 3}, "layers": 12}, "how_steps_are_given": "Each functional's list is the reaction energy and the barrier (electronic, in eV), and log10 of the rate constant per second at 200, 300 and 400 °C. All are for the bare face, and count from reactants that lie apart, so crowding changes them. A rate is the constant times each reactant's coverage, and a landing's is for one site at its dose's pressure. The bonds and the prefactor are rev-vdW-DF2's, and the prefactor goes with the electronic barrier at 300 °C. The lists of fastest steps rank only scissions, chosen transfers and desorption, and not additions or most other reverse steps, which may be faster.", "cycle": {"simulation": "rev-vdW-DF2's at 325 °C", "outcome": "unlimited growth, with solid C favoured", "its last cycle's balance for each Ir atom, to two figures, without traces but with side reactions, which an endless supply of gas can make huge": "Ir(C2H4)2(acac)(g) + 5.1 CH3CH2OH(g) → Ir(s) + 1.1 CH2CHOH(g) + 3.6 CH3CHO(g) + 1.9 C2H4(g) + 1.8 C2H2(g) + 2.4 CO(g) + 7.8 H2(g)", "route": "One closed route along that cycle's net flows, for one unit of Ir. Others run beside it, so its net reaction needn't be the balance. On balance this route takes up no CH3CH2OH.", "net": {"reaction": "Ir(C2H4)2(acac)(g) → Ir(s) + 2 C2H4(g) + 3/2 C2H2(g) + 2 CO(g) + 2 H2(g)", "electronic energy, and free energy at 200, 300 and 400 °C with each gas at 1 bar, in eV": {"rev-vdW-DF2": [6.45, 1.0, 0.03, -0.94], "r²SCAN+rVV10": [7.11, 1.66, 0.69, -0.28], "optB88-vdW": [6.29, 0.84, -0.13, -1.09], "RPBE": [5.42, -0.04, -1.0, -1.97]}, "agreement": "The functionals disagree on the sign at 300 °C, where they differ by up to 1.69 eV, or 365% of its mean size.", "by_other_methods": {"about": "Enthalpy at 298 K, partly from measurement. The gases and the solid's free atoms are in each method, in Gaussians, with rev-vdW-DF2's vibrations. The atoms condense by their elements' measured enthalpies of sublimation (CRC Handbook, 2000), and a compound forms from its elements in rev-vdW-DF2. It has no spin–orbit coupling, whose lowering of a heavy atom would put deposition further downhill. No rate or simulation uses it. Against the tabulated enthalpies of 12 reductions of gaseous halides and oxides by H₂, the mean absolute error was 0.46 eV (20% of the mean size) in ωB97M-V, 0.55 (23%) in ωB97M(2) and 0.35 (15%) in CCSD(T). So ωB97M-V missed our pass mark (0.5 eV and 15%). On the 26 reactions by which the slabs' methods were checked, the mean absolute error was 0.72 eV (21% of the mean size) in ωB97M-V, 0.85 (25%) in ωB97M(2) and 0.32 (9.4%) in CCSD(T). On the 3 that burn ligands, the mean absolute error was 1.68 eV (2.7% of the mean size) in ωB97M-V, 1.68 (2.7%) in ωB97M(2) and 0.32 (2.1%) in CCSD(T) (on the 1 that gave a value). No scored case had Rh or Ir.", "enthalpy_at_25_°C_eV": {"CCSD(T)": 4.94, "ωB97M-V": 5.03, "ωB97M(2)": 5.62}}}, "doses": [{"dose": "Ir(C2H4)2(acac)", "sum": "Ir(C2H4)2(acac)(g) → Ir(s) + CH3C(C)O* + 2 C2H4(g) + 1/2 C2H2(g) + CO(g) + 3/2 H2(g)", "steps": [{"step": "Ir(C2H4)2(acac)(g) → Ir(C2H4)2(acac)*", "rev-vdW-DF2": [-2.49, 0.0, 3.6, 3.6, 3.6], "r²SCAN+rVV10": [-3.06, 0.0, 3.6, 3.6, 3.6], "optB88-vdW": [-2.48, 0.0, 3.6, 3.6, 3.6], "RPBE": [0.33, 0.33, -7.3, -6.5, -6.0]}, {"step": "Ir(C2H4)2(acac)* → Ir(CH3C(O)CC(CH3)O)(C2H4)2* + H*", "rev-vdW-DF2": [-0.61, 0.67, 8.8, 9.7, 10.4], "r²SCAN+rVV10": [-0.7, 0.67, 8.8, 9.7, 10.4], "optB88-vdW": [-0.52, 0.78, 7.6, 8.8, 9.6], "RPBE": [-0.67, 0.61, 9.4, 10.3, 10.9], "bonds_at_the_saddle": "C–H 1.59 Å", "log10_prefactor": 15.6}, {"step": "Ir(CH3C(O)CC(CH3)O)(C2H4)2* → Ir(C2H4)2* + CH3C(O)CC(CH3)O*", "note": "Its lowest proposed path had no saddle. Any further barrier is the height of a pose on that path over the lowest one.", "rev-vdW-DF2": [-0.29, 0.11, 11.4, 11.6, 11.8], "r²SCAN+rVV10": [-0.39, 0.14, 11.2, 11.4, 11.6], "optB88-vdW": [-0.26, 0.06, 11.9, 12.0, 12.1], "RPBE": [-0.54, 0.1, 11.6, 11.7, 11.9], "log10_prefactor": 12.6}, {"step": "CH3C(O)CC(CH3)O* → CH3C(C)O* + CH3CO*", "rev-vdW-DF2": [-0.19, 0.73, 5.0, 6.3, 7.1], "r²SCAN+rVV10": [-0.17, 0.74, 4.9, 6.2, 7.1], "optB88-vdW": [-0.17, 0.83, 4.0, 5.4, 6.4], "RPBE": [-0.48, 0.88, 3.5, 5.0, 6.0], "bonds_at_the_saddle": "C–C 1.90 Å", "log10_prefactor": 12.7}, {"step": "Ir(C2H4)2* → Ir(C2H4)* + C2H4*", "rev-vdW-DF2": [-0.24, 0.26, 10.0, 10.4, 10.7], "r²SCAN+rVV10": [-0.21, 0.28, 9.7, 10.2, 10.5], "optB88-vdW": [-0.24, 0.27, 9.8, 10.3, 10.6], "RPBE": [-0.31, 0.32, 9.4, 9.9, 10.2], "bonds_at_the_saddle": "Ir–C 2.86 Å", "log10_prefactor": 12.7}, {"step": "Ir(C2H4)* → Ir* + C2H4*", "rev-vdW-DF2": [0.68, 1.09, 0.6, 2.5, 3.9], "r²SCAN+rVV10": [0.74, 1.11, 0.4, 2.4, 3.8], "optB88-vdW": [0.67, 1.12, 0.3, 2.3, 3.7], "RPBE": [1.04, 1.48, -3.6, -0.9, 1.0], "bonds_at_the_saddle": "Ir–C 2.36 Å", "log10_prefactor": 12.1}, {"step": "CH3CO* → CH2CO* + H*", "rev-vdW-DF2": [0.23, 0.95, 3.2, 4.7, 5.8], "r²SCAN+rVV10": [0.11, 0.88, 3.9, 5.4, 6.4], "optB88-vdW": [0.33, 1.08, 1.8, 3.5, 4.8], "RPBE": [0.49, 1.19, 0.6, 2.6, 4.0], "bonds_at_the_saddle": "C–H 1.48 Å", "log10_prefactor": 13.1}, {"step": "CH2CO* → CHCO* + H*", "rev-vdW-DF2": [-0.23, 0.38, 10.8, 11.3, 11.7], "r²SCAN+rVV10": [-0.17, 0.45, 10.1, 10.7, 11.2], "optB88-vdW": [-0.22, 0.42, 10.3, 10.9, 11.4], "RPBE": [-0.35, 0.26, 12.1, 12.4, 12.6], "bonds_at_the_saddle": "C–H 1.43 Å", "log10_prefactor": 14.7}, {"step": "CHCO* → CO* + CH*", "rev-vdW-DF2": [-1.31, 0.41, 9.4, 10.1, 10.6], "r²SCAN+rVV10": [-1.49, 0.37, 9.9, 10.5, 10.9], "optB88-vdW": [-1.3, 0.44, 9.2, 9.9, 10.4], "RPBE": [-1.37, 0.39, 9.6, 10.3, 10.8], "bonds_at_the_saddle": "C–C 1.66 Å", "log10_prefactor": 13.7}, {"step": "C2H4* → C2H4(g)", "times": "2", "rev-vdW-DF2": [1.39, 1.39, 2.7, 5.1, 6.8], "r²SCAN+rVV10": [1.6, 1.6, 0.4, 3.2, 5.2], "optB88-vdW": [1.35, 1.35, 3.1, 5.5, 7.1], "RPBE": [0.61, 0.61, 11.0, 12.0, 12.7], "log10_prefactor": 17.3}, {"step": "CO* → CO(g)", "rev-vdW-DF2": [2.18, 2.18, -6.5, -2.7, 0.0], "r²SCAN+rVV10": [2.43, 2.43, -9.2, -4.8, -1.8], "optB88-vdW": [2.13, 2.13, -6.0, -2.3, 0.4], "RPBE": [1.8, 1.8, -2.5, 0.7, 2.9], "log10_prefactor": 16.5}, {"step": "2 CH* → C2H2*", "times": "1/2", "rev-vdW-DF2": [0.63, 1.26, -0.6, 1.8, 3.5], "r²SCAN+rVV10": [0.71, 1.31, -1.2, 1.3, 3.0], "optB88-vdW": [0.56, 1.23, -0.3, 2.0, 3.6], "RPBE": [0.58, 1.23, -0.3, 2.0, 3.6], "bonds_at_the_saddle": "C–C 2.33 Å", "log10_prefactor": 12.9}, {"step": "C2H2* → C2H2(g)", "times": "1/2", "rev-vdW-DF2": [3.06, 3.06, -14.7, -9.2, -5.3], "r²SCAN+rVV10": [3.38, 3.38, -18.1, -12.0, -7.7], "optB88-vdW": [2.89, 2.89, -13.0, -7.7, -4.0], "RPBE": [2.31, 2.31, -6.8, -2.6, 0.3], "log10_prefactor": 17.7}, {"step": "2 H* → H2*", "times": "3/2", "rev-vdW-DF2": [0.96, 1.01, 4.0, 6.0, 7.3], "r²SCAN+rVV10": [1.18, 1.19, 2.2, 4.4, 6.0], "optB88-vdW": [0.88, 0.95, 4.7, 6.5, 7.8], "RPBE": [0.77, 0.93, 4.9, 6.7, 7.9], "bonds_at_the_saddle": "H–H 0.76 Å", "log10_prefactor": 14.9}, {"step": "H2* → H2(g)", "times": "3/2", "rev-vdW-DF2": [0.05, 0.05, 11.1, 11.0, 11.0], "r²SCAN+rVV10": [0.06, 0.06, 11.0, 10.9, 10.9], "optB88-vdW": [0.06, 0.06, 11.0, 10.9, 10.9], "RPBE": [-0.02, 0.0, 11.8, 11.6, 11.5], "log10_prefactor": 11.4}, {"step": "Ir* → Ir(s)", "reaction_energy_eV": {"rev-vdW-DF2": -1.83, "r²SCAN+rVV10": -1.93, "optB88-vdW": -1.73, "RPBE": -1.72}}]}, {"dose": "CH3CH2OH", "sum": "CH3C(C)O* → C2H2(g) + CO(g) + 1/2 H2(g)", "steps": [{"step": "CH3C(C)O* → CH3CO* + C*", "rev-vdW-DF2": [-0.16, 0.63, 5.1, 6.3, 7.0], "r²SCAN+rVV10": [-0.36, 0.52, 6.3, 7.2, 7.8], "optB88-vdW": [-0.11, 0.71, 4.3, 5.6, 6.5], "RPBE": [0.12, 0.95, 1.7, 3.4, 4.6], "bonds_at_the_saddle": "C–C 1.96 Å", "log10_prefactor": 11.8}, {"step": "CH3CO* → CH2CO* + H*", "values": "as above"}, {"step": "CH2CO* → CHCO* + H*", "values": "as above"}, {"step": "CHCO* → CO* + CH*", "values": "as above"}, {"step": "CO* → CO(g)", "values": "as above"}, {"step": "C* + H* → CH*", "rev-vdW-DF2": [-0.47, 0.63, 6.5, 7.6, 8.4], "r²SCAN+rVV10": [-0.37, 0.68, 6.0, 7.2, 8.1], "optB88-vdW": [-0.5, 0.66, 6.2, 7.3, 8.2], "RPBE": [-0.54, 0.62, 6.6, 7.7, 8.5], "bonds_at_the_saddle": "C–H 1.53 Å", "log10_prefactor": 13.2}, {"step": "2 CH* → C2H2*", "values": "as above"}, {"step": "C2H2* → C2H2(g)", "values": "as above"}, {"step": "2 H* → H2*", "times": "1/2", "values": "as above"}, {"step": "H2* → H2(g)", "times": "1/2", "values": "as above"}]}]}, "competing_reactions": {"fastest_steps_of_each_reactant_and_ligand": {"Ir(C2H4)2(acac)*": [{"step": "Ir(C2H4)2(acac)* + H* → Ir(C2H4)2* + Hacac*", "note": "Its top isn't a converged saddle, but is held where a learned potential's was.", "rev-vdW-DF2": [-0.41, 0.37, 10.7, 11.3, 11.7], "r²SCAN+rVV10": [-0.48, 0.55, 8.8, 9.7, 10.4], "optB88-vdW": [-0.3, 0.38, 10.6, 11.2, 11.6], "RPBE": [-0.61, 0.12, 13.0, 13.1, 13.1], "log10_prefactor": 14.6}, {"step": "Ir(C2H4)2(acac)* → Ir(CH3C(O)CC(CH3)O)(C2H4)2* + H*", "values": "as above"}, {"step": "Ir(C2H4)2(acac)* → Ir(C2H4)2* + acac*", "note": "Its top is the highest of several saddles.", "rev-vdW-DF2": [-0.51, 0.44, 8.9, 9.6, 10.2], "r²SCAN+rVV10": [-0.61, 0.47, 8.6, 9.4, 10.0], "optB88-vdW": [-0.42, 0.46, 8.7, 9.5, 10.1], "RPBE": [-0.75, 0.32, 10.2, 10.7, 11.1], "bonds_at_the_saddle": "Ir–O 2.61 Å", "log10_prefactor": 13.5}, {"step": "Ir(C2H4)2(acac)* → Ir(C2H4)2(acac)(g)", "rev-vdW-DF2": [2.49, 2.49, -6.1, -1.5, 1.6], "r²SCAN+rVV10": [3.06, 3.06, -12.2, -6.6, -2.6], "optB88-vdW": [2.48, 2.48, -6.0, -1.5, 1.7], "RPBE": [-0.33, 0.0, 13.0, 13.1, 13.1], "log10_prefactor": 20.3}], "CH3CH2OH*": [{"step": "acac* + CH3CH2OH* → Hacac* + CH3CH2O*", "note": "Its top is the highest of several saddles.", "rev-vdW-DF2": [0.21, 0.21, 10.3, 10.8, 11.1], "r²SCAN+rVV10": [0.14, 0.14, 11.0, 11.4, 11.6], "optB88-vdW": [0.23, 0.23, 10.1, 10.6, 11.0], "RPBE": [0.44, 0.44, 7.8, 8.7, 9.4], "bonds_at_the_saddle": "O–H 1.17 Å, O–H 1.23 Å", "log10_prefactor": 12.6}, {"step": "CH3CH2OH* → CH3CH2OH(g)", "rev-vdW-DF2": [0.79, 0.79, 8.8, 10.1, 11.0], "r²SCAN+rVV10": [1.0, 1.0, 6.5, 8.3, 9.4], "optB88-vdW": [0.83, 0.83, 8.4, 9.8, 10.7], "RPBE": [-0.04, 0.0, 13.0, 13.1, 13.1], "log10_prefactor": 17.0}, {"step": "CH3CH2OH* → CH3CHOH* + H*", "rev-vdW-DF2": [-0.24, 0.66, 7.6, 8.6, 9.4], "r²SCAN+rVV10": [-0.35, 0.7, 7.2, 8.3, 9.1], "optB88-vdW": [-0.18, 0.75, 6.7, 7.9, 8.7], "RPBE": [0.0, 0.69, 7.4, 8.5, 9.2], "bonds_at_the_saddle": "C–H 1.60 Å", "log10_prefactor": 14.5}], "C2H4*": [{"step": "C2H4* → CH2CH* + H*", "rev-vdW-DF2": [-0.17, 0.28, 10.9, 11.2, 11.4], "r²SCAN+rVV10": [-0.25, 0.2, 11.7, 11.8, 12.0], "optB88-vdW": [-0.08, 0.4, 9.6, 10.1, 10.5], "RPBE": [-0.06, 0.39, 9.7, 10.2, 10.6], "bonds_at_the_saddle": "C–H 1.48 Å", "log10_prefactor": 13.6}, {"step": "C2H4* → C2H4(g)", "values": "as above"}, {"step": "C2H4* → 2 CH2*", "rev-vdW-DF2": [0.34, 1.45, -1.7, 0.9, 2.8], "r²SCAN+rVV10": [0.27, 1.45, -1.7, 0.9, 2.8], "optB88-vdW": [0.41, 1.52, -2.4, 0.4, 2.3], "RPBE": [0.42, 1.54, -2.6, 0.2, 2.1], "bonds_at_the_saddle": "C–C 2.07 Å", "log10_prefactor": 13.7}], "acac*": [{"step": "acac* + CH3CH2OH* → Hacac* + CH3CH2O*", "values": "as above"}, {"step": "acac* → CH3C(O)CC(CH3)O* + H*", "rev-vdW-DF2": [-0.39, 0.5, 9.4, 10.2, 10.7], "r²SCAN+rVV10": [-0.48, 0.52, 9.2, 10.0, 10.5], "optB88-vdW": [-0.36, 0.51, 9.2, 10.0, 10.6], "RPBE": [-0.46, 0.32, 11.2, 11.7, 12.0], "bonds_at_the_saddle": "C–H 1.48 Å", "log10_prefactor": 14.5}, {"step": "acac* → CH3C(CH)O* + CH3CO*", "rev-vdW-DF2": [-0.71, 0.39, 9.1, 9.8, 10.3], "r²SCAN+rVV10": [-0.8, 0.41, 9.0, 9.7, 10.2], "optB88-vdW": [-0.7, 0.37, 9.3, 10.0, 10.4], "RPBE": [-0.94, 0.36, 9.5, 10.1, 10.6], "bonds_at_the_saddle": "C–C 2.10 Å", "log10_prefactor": 13.2}]}, "the_precursor_alone": {"about": "One dose and purge of the precursor on the clean face at 400 °C, in rev-vdW-DF2's simulation.", "gases_given_off_less_taken_up_per_nm2": {"H2(g)": 7.9, "CO(g)": 3.4, "Ir(C2H4)2(acac)(g)": -1.8, "C2H4(g)": 1.7, "C2H2(g)": 1.2, "Hacac(g)": 0.11, "CH2CO(g)": 0.0063}, "left_on_each_nm2": {"C*": 3.2, "CH*": 1.2, "C2*": 0.9, "CHC*": 0.27}, "one_of_its_routes": "Ir(C2H4)2(acac)(g) → Ir(s) + 2 C2H4(g) + 2 CO(g) + 5/2 H2(g) + 2 CH* + C*", "steps": [{"step": "Ir(C2H4)2(acac)(g) → Ir(C2H4)2(acac)*", "values": "as above"}, {"step": "Ir(C2H4)2(acac)* → Ir(CH3C(O)CC(CH3)O)(C2H4)2* + H*", "values": "as above"}, {"step": "Ir(CH3C(O)CC(CH3)O)(C2H4)2* → Ir(C2H4)2* + CH3C(O)CC(CH3)O*", "values": "as above"}, {"step": "CH3C(O)CC(CH3)O* → CH3C(C)O* + CH3CO*", "values": "as above"}, {"step": "Ir(C2H4)2* → Ir(C2H4)* + C2H4*", "values": "as above"}, {"step": "CH3C(C)O* → CH3CO* + C*", "values": "as above"}, {"step": "Ir(C2H4)* → Ir* + C2H4*", "values": "as above"}, {"step": "CH3CO* → CH2CO* + H*", "times": "2", "values": "as above"}, {"step": "CH2CO* → CHCO* + H*", "times": "2", "values": "as above"}, {"step": "CHCO* → CO* + CH*", "times": "2", "values": "as above"}, {"step": "C2H4* → C2H4(g)", "times": "2", "values": "as above"}, {"step": "CO* → CO(g)", "times": "2", "values": "as above"}, {"step": "2 H* → H2*", "times": "5/2", "values": "as above"}, {"step": "H2* → H2(g)", "times": "5/2", "values": "as above"}, {"step": "Ir* → Ir(s)", "values": "as above"}]}, "by_thermodynamics": {"about": "Each reactant's most favourable overall reaction by itself or with the film, whatever its rate, among the calculated solids and this network's gases, by rev-vdW-DF2's free energy at 300 °C.", "Ir(C2H4)2(acac)": {"reaction": "Ir(C2H4)2(acac)(g) → Ir(s) + 17/4 C(s) + CO2(g) + 15/4 CH4(g)", "electronic energy, and free energy at 200, 300 and 400 °C with each gas at 1 bar, in eV": {"rev-vdW-DF2": [-4.35, -6.82, -7.28, -7.73], "r²SCAN+rVV10": [-4.37, -6.84, -7.31, -7.76], "optB88-vdW": [-4.28, -6.75, -7.21, -7.66], "RPBE": [-4.21, -6.68, -7.14, -7.59]}, "agreement": "The functionals agree on the sign at 300 °C, where they differ by up to 0.17 eV, or 2% of its mean size."}, "CH3CH2OH": {"reaction": "CH3CH2OH(g) → 1/2 CO2(g) + 3/2 CH4(g)", "electronic energy, and free energy at 200, 300 and 400 °C with each gas at 1 bar, in eV": {"rev-vdW-DF2": [-0.68, -1.36, -1.48, -1.6], "r²SCAN+rVV10": [-0.68, -1.36, -1.48, -1.6], "optB88-vdW": [-0.71, -1.4, -1.52, -1.63], "RPBE": [-0.92, -1.61, -1.72, -1.84]}, "agreement": "The functionals agree on the sign at 300 °C, where they differ by up to 0.24 eV, or 15% of its mean size."}}, "decomposition_in_the_gas": {"method": "Single points in Gaussian bases in our DFT code, on PBE0-D3(BJ) structures, for the single steps that a search with the learned potential OrbMol-v2 found likeliest. Saddles have transition-state theory's rates, and bonds that break without one a ceiling, from rejoining at every collision. The rates are for 10 Pa of the vapour in 100 Pa of N2, and are forward ones alone, so less is lost where the products rejoin. Surfaces, chains and routes of several steps aren't counted, and can be far faster. Against 5 measured rates of silanes' and aluminium alkyls' eliminations at high pressure, the rates were off by a mean factor of 18.1 in ωB97M-V, 19.8 in PBE0-D3(BJ) and 86.0 in r²SCAN-D4. As free-energy barriers, in ωB97M-V, 8 differences between them of over 0.2 eV (0.68 on average) were 29% off, and 100% had the right sign. So ωB97M-V missed our pass mark (tenfold, with differences under 50% off and 85% right in sign). No transition metal's rate was checked, nor the slowing at low pressure. These rates aren't in the simulation.", "Ir(C2H4)2(acac)": {"no_result": "It isn't given here."}, "CH3CH2OH": {"fastest_at_400_°C": "CH3CH2OH → C2H4 + H2O", "log10 of the calculated channels' forward rate per second at 200, 300 and 400 °C": {"ωB97M-V": [-16.4, -11.2, -7.5], "PBE0-D3(BJ)": [-16.1, -10.9, -7.2], "r²SCAN-D4": [-14.7, -9.7, -6.2], "ωB97M(2)": [-16.9, -11.6, -7.8], "CCSD(T)": [-17.1, -11.8, -7.9]}}}}, "simulated_growth": {"about": "Simulated every 25 °C. Growth is the metal's atoms a nm² in the last cycle, and counts from 0.15. It's unlimited, as in chemical vapour deposition, if it's over 30 or if a dose of the precursor by itself still deposits over a quarter as much after 200 to 1,900 s of it, on the shared steps, which lack any traps or routes that this cycle's add. That deposit may then still be changing, by tenfold or more. What one reactant deposits otherwise is named at about that share, and etching is a net loss of the metal. Such rates assume an endless supply of gas. Self-limited growth needn't be saturated, since the cycle may clear the residues that stop a reactant by itself. A window is where growth is self-limited, the metal's share of the deposit is within 9 at.% of the film's, the precursor doesn't go on depositing with its residues, and no foreign solid is named. One is named only if it's favoured at the end of every dose (in unlimited growth, of the precursor's), among the elements and the incomplete set of compounds, nearly all binary, that were calculated. The face also has to hold over one atom a nm² of each of its foreign elements, even if only in whole ligands, so a solid may be favoured within a window too. Of several, the one that gains most for each of its atoms is named, though another may be more stable. All four functionals put every checked deposition from a halide, a carbonyl or RuO4 too far uphill, by about half of its enthalpy's mean size, so a lack of growth, or etching, may be false even where they agree.", "doubt": "The precursor's carbon has no sink in the model's main runs, so any that stays shuts the face, and limits the growth by assumption. A lack of deposition by the precursor alone, or a window's upper end, is therefore no sign that it's stable. In the other limit, if its carbon can also become graphite with no barrier, which may be too easy, the precursor alone first goes on depositing at 150 °C in rev-vdW-DF2. Only bare C atoms and chains become graphite, so any other fragments can jam the face, and delay that by over 100 K.", "rev-vdW-DF2": {"outcomes": {"50 to 300 °C": "no growth of Ir, with solid C favoured", "325 to 650 °C": "unlimited growth, with solid C favoured"}, "°C": [100, 150, 200, 250, 300, 350, 400], "Ir in a cycle": [0, 0, 0, 0.0086, 0.073, 0.33, 0.66], "Ir from the precursor alone, with no sink for its carbon": [0.024, 0, 0, 0, 0.037, 0.18, 0.4], "Ir from the precursor alone, if its residues can form solids, and its carbon graphite, with no barrier": [0.028, 0.17, 2.0, 25, 220, 1400, 6400], "C left in broken ligands by its first dose": [9.4, 9.5, 10, 11, 9.8, 8.1, 6.7], "at_300_°C_where_the_cycles_give_no_growth": {"left_on_each_nm2": {"CH*": 6.4, "C*": 0.48, "CHC*": 0.45, "CH2C*": 0.27}, "most_limiting_step": "C2H2* → C2H2(g), in the dose and purge of CH3CH2OH. Its barrier on the bare face is 3.06 eV. Made ten times faster both ways, it raises the growth a few cycles later from 0.073 to 0.24, the most of 34 tried that pile up no residue. Over the last 20 of 200 more cycles the mean growth is 0.24 with that haste, and 0.073 without."}}, "r²SCAN+rVV10": {"outcomes": {"50 to 325 °C": "no growth of Ir, with solid C favoured", "350 to 650 °C": "unlimited growth, with solid C favoured"}, "°C": [100, 150, 200, 250, 300, 350, 400], "Ir in a cycle": [0, 0, 0, 0, 0.034, 0.17, 0.51], "Ir from the precursor alone, with no sink for its carbon": [0.016, 0, 0, 0, 0.021, 0.11, 0.4], "Ir from the precursor alone, if its residues can form solids, and its carbon graphite, with no barrier": [0.017, 0.031, 0.45, 4.9, 44, 300, 1600], "C left in broken ligands by its first dose": [11, 11, 11, 9.8, 10, 9.6, 8.7], "at_325_°C_where_the_cycles_give_no_growth": {"left_on_each_nm2": {"CH*": 7.7, "CHC*": 0.55, "C*": 0.27, "CH2C*": 0.18}, "most_limiting_step": "C2H2* → C2H2(g), in the dose and purge of CH3CH2OH. Its barrier on the bare face is 3.38 eV. Made ten times faster both ways, it raises the growth a few cycles later from 0.082 to 0.22, the most of 33 tried that pile up no residue. Over the last 20 of 200 more cycles the mean growth is 0.22 with that haste, and 0.082 without."}}, "optB88-vdW": {"outcomes": {"50 to 275 °C": "no growth of Ir, with solid C favoured", "300 to 650 °C": "unlimited growth, with solid C favoured"}, "°C": [100, 150, 200, 250, 300, 350, 400], "Ir in a cycle": [0.0098, 0, 0, 0.021, 0.26, 1.1, 2.4], "Ir from the precursor alone, with no sink for its carbon": [0.018, 0, 0, 0.006, 0.094, 0.7, 2.2], "Ir from the precursor alone, if its residues can form solids, and its carbon graphite, with no barrier": [0.018, 0.24, 2.7, 32, 280, 1700, 7500], "still_changing_in_the_last_cycle": "100 °C", "C left in broken ligands by its first dose": [9.1, 9.1, 13, 14, 14, 10, 5.5], "at_275_°C_where_the_cycles_give_no_growth": {"left_on_each_nm2": {"CH3C(C)O*": 2.9, "CH*": 2.8, "CH2C*": 0.33, "CHC*": 0.16}, "most_limiting_step": "C2H2* → C2H2(g), in the dose and purge of CH3CH2OH. Its barrier on the bare face is 2.89 eV. Made ten times faster both ways, it raises the growth a few cycles later from 0.083 to 0.25, the most of 24 tried that pile up no residue. Over the last 20 of 200 more cycles the mean growth is 0.25 with that haste, and 0.083 without."}}, "RPBE": {"outcomes": {"50 to 325 °C": "no growth of Ir", "350 to 650 °C": "no growth of Ir, with solid C favoured"}, "°C": [100, 150, 200, 250, 300, 350, 400], "Ir in a cycle": [0, 0, 0, 0, 0, 0, 0], "Ir from the precursor alone, with no sink for its carbon": [0, 0, 0, 0, 0, 0, 0], "Ir from the precursor alone, if its residues can form solids, and its carbon graphite, with no barrier": [0, 0, 0, 0, 0, 0, 0], "C left in broken ligands by its first dose": [0, 0, 0, 0, 0, 0, 0], "at_400_°C_where_the_cycles_give_no_growth": {"left_on_each_nm2": {"C*": 1.4}, "most_limiting_step": "The face is still slowly filling with C, of which the doses remove less than they bring."}}, "rev-vdW-DF2, if every adsorbate crowds every other": {"50 to 300 °C": "no growth of Ir, with solid C favoured", "325 to 650 °C": "unlimited growth, with solid C favoured"}}, "one_simulated_cycle": {"about": "Cycle 6 of rev-vdW-DF2's simulation at 325 °C, on each nm². Only the largest amounts are given.", "doses": [{"dose": "Ir(C2H4)2(acac)", "gases_given_off_less_taken_up": {"C2H4(g)": 0.33, "H2(g)": 0.31, "CO(g)": 0.22, "Ir(C2H4)2(acac)(g)": -0.17, "C2H2(g)": 0.12}, "left_after_its_purge": {"CH*": 5.3, "C*": 0.88, "CHC*": 0.59, "C2*": 0.21, "CH2C*": 0.2, "CH3C(C)O*": 0.13}}, {"dose": "CH3CH2OH", "gases_given_off_less_taken_up": {"H2(g)": 1.0, "CH3CH2OH(g)": -0.88, "CH3CHO(g)": 0.62, "CH2CHOH(g)": 0.2, "CO(g)": 0.19, "C2H2(g)": 0.18}, "left_after_its_purge": {"CH*": 5.4, "C*": 1.0, "CHC*": 0.51, "CH2C*": 0.18, "C2*": 0.18}}]}, "simulated_window_up_to_400_°C": {"rev-vdW-DF2": "none", "r²SCAN+rVV10": "none", "optB88-vdW": "none", "RPBE": "none", "agreement": "No functional has one.", "rev-vdW-DF2, if every adsorbate crowds every other": "none"}}